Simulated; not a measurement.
{"formula": "Ni5O8", "space_group": "C2/m", "property": "lattice thermal conductivity", "of": {"temperature_K": 300}, "method": {"name": "the phonons' Boltzmann equation with three-phonon, four-phonon and isotope scattering but none by spins, and wave-like tunnelling between branches, on forces from r²SCAN+U", "program": "The DFT code, phono3py 4.13 and FourPhonon 1.3, with our own scripts for the force constants", "known_error": "In our test of r²SCAN near 300 K on 44 crystals that are bonded in three dimensions, it lay typically 13% above single crystals' measured values and 50% above polycrystals', and one in ten was off by a factor of 2. None of those was a metal or a magnet, or held hydrogen."}, "notes": ["Those differ slightly, which adds to the error of any difference between the runs, and can by itself fail a check.", "The conductivity is a mean over directions, for the perfect lattice as it is at 0 K, whether or not that survives to this temperature.", "The force constants were fitted to the forces in 102 randomly displaced supercells, with Born charges found by perturbation theory with PBEsol+U, on the crystal as relaxed in that, with a U of 6.2 eV on Ni.", "The forces are those of the antiferromagnetic state that was calculated, at 0 K. Heat that the spins carry is left out, and so is their scattering of phonons. That scattering would lower the lattice's part, above all where the spins are disordered. In our test at 300 K, MnF₂, MnO and MnTe, and NiO and Fe₂O₃ with a U, came out at 0.7 to 1.4 times their measured conductivities, but Cr₂O₃ at 3.4 times.", "The strongest bonds set the cubic forces' share, which says little of a loosely held atom.", "The carriers' medians are weighted by the heat that each mode carries, and that of the free path needn't be the product of the other two. These medians follow whichever modes still carry the heat, so more scattering can raise them.", "The carriers' speed along a direction is only its part that way, and the figures that name no direction are of the mean.", "Branches are counted from the lowest at each wavevector.", "The phonons' mesh has 630 wavevectors, and a listed mode's share of the heat is that of all its equivalent wavevectors together. The modes nearest Γ also stand for the longer waves that the mesh misses, so their shares, and those of the lowest frequencies, depend on the mesh.", "Tunnelling between branches is in the conductivity, and is left out of the shares of the heat and of the medians.", "The grains' walls are taken to scatter every phonon. The values by axis within one grain have the bulk crystal's tunnelling.", "An element's sites are numbered in the order in which the structure lists them.", "The heat capacity and the diffusivity too are the vibrations' alone.", "Wavevectors q are in the reciprocal axes of the conventional cell.", "The remaining notes are on the crystal's structure and ground state.", "In our tests on oxides of divalent Mn or Ni, the gap in r²SCAN with a U was mostly too narrow, by up to 1.8 eV.", "r²SCAN+U can choose the wrong magnetic order, or give one to a crystal that really has none."], "structure": {"cell": {"a": 9.289, "b": 5.593, "c": 4.775, "beta": 97.27}, "sites": [["Ni", "2a", 0, 0, 0], ["Ni", "4h", 0, 0.252, 0.5], ["Ni", "4i", 0.2908, 0, 0.9365], ["O", "4i", 0.1033, 0, 0.3541], ["O", "4i", 0.3897, 0, 0.6068], ["O", "8j", 0.1165, 0.2285, 0.8512]], "relaxed_in": "r²SCAN+U (U = 2.4 eV on Ni)", "starting_structure": "a guess, made by putting other elements into another crystal's structure, and relaxing or resizing it with learned potentials"}, "values": {"conductivity_W_per_m_K": 38, "conductivity_by_axis_W_per_m_K": {"a": 21, "b": 46, "c": 45}, "principal_conductivities_W_per_m_K": [21, 46, 46], "isotopically_pure_conductivity_W_per_m_K": 39, "conductivity_in_100_nm_grains_W_per_m_K": 17, "conductivity_by_axis_within_one_100_nm_grain_W_per_m_K": {"a": 8.5, "b": 22, "c": 20}, "frequency_below_which_heat_is_carried_in_100_nm_grains_cm-1": {"50%": 122, "90%": 279}, "percent_of_heat_by_the_lowest_three_branches_in_100_nm_grains": 73, "lattice_thermal_diffusivity_mm2_per_s": 12, "isochoric_heat_capacity_MJ_per_m3_K": 3.05, "heat_carriers": {"median_free_path_nm": 130, "median_speed_km_per_s": 4.0, "median_lifetime_ps": 28, "percent_of_heat_capacity_that_carries_half_the_heat": 1.1}, "heat_carriers_along_the_best_direction": {"median_speed_km_per_s": 3.4, "median_lifetime_ps": 25, "percent_of_heat_capacity_that_carries_half_the_heat": 0.7}, "heat_carriers_along_the_worst_direction": {"median_speed_km_per_s": 2.5, "median_lifetime_ps": 40, "percent_of_heat_capacity_that_carries_half_the_heat": 0.36}, "frequency_below_which_heat_is_carried_cm-1": {"50%": 90, "90%": 197}, "percent_of_heat_by_frequency_cm-1": {"0 to 50": 17, "50 to 100": 40, "100 to 150": 25, "150 to 200": 7, "200 to 250": 4, "250 to 300": 2, "over 300": 4}, "percent_of_heat_by_branch": {"1": 31, "2": 28, "3": 28, "4": 2, "5": 1, "6": 2, "7 to 39": 9}, "modes_that_carry_the_most_heat": [{"branch": 3, "at": "q = (0, 1/7, 0)", "equivalent_wavevectors": 2, "frequency_cm-1": 69, "speed_km_per_s": 7.9, "lifetime_ps": 91, "percent_of_heat": 3.3}, {"branch": 3, "at": "q = (0, 0, 1/9)", "equivalent_wavevectors": 2, "frequency_cm-1": 60, "speed_km_per_s": 7.5, "lifetime_ps": 87, "percent_of_heat": 2.5}, {"branch": 3, "at": "q = (1/5, 1/7, −1/9)", "equivalent_wavevectors": 4, "frequency_cm-1": 92, "speed_km_per_s": 7.2, "lifetime_ps": 49, "percent_of_heat": 2.1}, {"branch": 3, "at": "q = (0, 1/7, 1/9)", "equivalent_wavevectors": 4, "frequency_cm-1": 90, "speed_km_per_s": 7.6, "lifetime_ps": 39, "percent_of_heat": 2.1}, {"branch": 1, "at": "q = (1/5, 1/7, 0)", "equivalent_wavevectors": 4, "frequency_cm-1": 40, "speed_km_per_s": 3.8, "lifetime_ps": 140, "percent_of_heat": 1.9}, {"branch": 2, "at": "q = (0, 1/7, 1/9)", "equivalent_wavevectors": 4, "frequency_cm-1": 51, "speed_km_per_s": 4.4, "lifetime_ps": 97, "percent_of_heat": 1.7}, {"branch": 3, "at": "q = (1/5, 0, −1/9)", "equivalent_wavevectors": 2, "frequency_cm-1": 61, "speed_km_per_s": 6.7, "lifetime_ps": 74, "percent_of_heat": 1.6}, {"branch": 3, "at": "q = (1/5, 0, 0)", "equivalent_wavevectors": 2, "frequency_cm-1": 48, "speed_km_per_s": 6.8, "lifetime_ps": 71, "percent_of_heat": 1.5}], "heat_capacity_weighted_anharmonic_linewidth_percent_of_frequency": 0.58, "cubic_forces_at_classical_thermal_displacements_percent_of_harmonic": 13, "four_phonon_percent_of_heat_carrying_phonons_scattering": 3, "tunnelling_percent_of_conductivity": 1}, "ground_state": {"method": "r²SCAN+U", "program": "dft", "energy_above_hull_meV_per_atom": 83, "magnetic_order": "antiferromagnetic"}, "notes_on_the_results": {"notes": ["The direction of the lowest principal value lies 5° from a.", "The conductivity would be 3% higher without four-phonon scattering, and 1% lower in the relaxation-time approximation.", "Our own correction for the longest sound waves, which phono3py's mesh samples poorly, gives 14% of the conductivity.", "By the fitted force constants, the lowest optical mode at Γ is 188 cm⁻¹, moving the atoms mostly along c, with 89% of its kinetic energy on Ni (89% on Ni3) and 11% on O; and the lowest mode of the waves that double the cell, at the zone-boundary point q = (1, 0, 0), is 58 cm⁻¹, moving the atoms mostly along c, with 70% of its kinetic energy on Ni (32% on Ni2 and 24% on Ni3) and 30% on O (11% on O3 and 11% on O1).", "A separate calculation of its harmonic spectrum, by frozen waves, found no imaginary mode at its own wavevectors."]}, "run_times": {"this_property": ["Drawing of randomly displaced supercells: 3 s on 4 vCPUs (AMD EPYC).", "r²SCAN+U single point, 111 runs (spin-polarised): from 22 s (39 atoms, 18 k-points) to 2.3 min (65 atoms, 36 k-points) on 16 vCPUs (AMD EPYC), summing to 91 min.", "r²SCAN+U single point (39 atoms, 16 k-points, spin-polarised): 3.8 min on 16 vCPUs (AMD EPYC).", "PBEsol+U single point (13 atoms, 80 k-points, spin-polarised): 13 s on 4 vCPUs (AMD EPYC).", "PBEsol+U single point (13 atoms, 336 k-points, spin-polarised): 16 s on 16 vCPUs (AMD EPYC).", "PBEsol+U relaxation (13 atoms, 80 k-points, spin-polarised, 7 steps): 14 s on 16 vCPUs (AMD EPYC).", "PBEsol+U single point with band energies, 3 runs (13 atoms, 336 k-points, spin-polarised): from 17 s (bands at 51 k-points) to 23 s (bands at 144 k-points) on 16 vCPUs (AMD EPYC), summing to 58 s.", "PBEsol+U DFPT permittivity and Born charges with their ground state (13 atoms, 216 k-points, 1,024-point k-mesh for the field's response in a reduced basis, spin-polarised): 9.3 min on 16 vCPUs (AMD EPYC).", "phono3py and FourPhonon, phonon Boltzmann transport with three-phonon scattering and randomly sampled four-phonon processes, after a fit of force constants to given forces (13 atoms, 630 three-phonon q-points): 7.2 min on 16 vCPUs (Intel Xeon).", "Together these used 30 vCPU-hours."]}}